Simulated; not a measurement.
{"formula": "Sr2ZnSn3", "space_group": "P6_3/mmc", "property": "phonon-limited electrical resistivity", "method": {"name": "Harmonic phonons and their coupling to the electrons by linear response in PBEsol, with spin–orbit coupling, and then the Boltzmann equation, whose result our own script scales to the converged plasma energy", "program": "dft", "known_error": "In our tests on 16 heavy metals it gave 0.6 to 1.3 times the measured resistivities, and typically 0.85 times."}, "notes": ["The mesh of phonons stands for a supercell 14 Å wide. The electrons' smearing of 0.4 eV, with which the phonons were calculated, can hide a weak charge-density wave. For the sums over the Fermi surface, the phonons and their coupling were interpolated onto a much denser mesh.", "The resistivity that is given without an axis is the inverse of the conductivity's mean over directions, the mean free path is a mean too, and the plasma energy a root mean square.", "The wire is a square one along the best of three directions at right angles, whose walls scatter every electron diffusely. Wires in other directions may differ: in our two tests on cubic metals, they gave up to 7% more in NiAl, and about twice as much in ReO₃.", "In our tests on 19 superconductors, which were without spin–orbit coupling, λ in PBEsol missed the value inferred from experiment by a factor of 1.4 on average.", "It's in PBEsol since we don't run r²SCAN's linear response with spin–orbit coupling."], "caution": "Some of these results are doubtful; see the notes after them.", "values": {"resistivity_300K_microohm_cm": 86, "resistivity_by_axis_300K_microohm_cm": {"a": 74, "c": 130}, "resistivity_rise_300K_percent_per_K": 0.34, "resistivity_77K_microohm_cm": 18, "resistivity_of_8nm_wire_along_best_of_three_axes_300K_microohm_cm": 160, "current_weighted_mean_free_path_300K_nm": 12, "drude_lifetime_300K_fs": 25, "electronic_thermal_conductivity_by_wiedemann_franz_300K_W_per_m_K": 8.5, "plasma_energy_eV": 1.5, "plasma_energy_by_axis_eV": {"a": 1.6, "c": 1.2}, "root_mean_square_fermi_speed_1e6_m_per_s": 0.43, "states_of_both_spins_at_fermi_level_per_eV_per_atom": 0.14, "electron_phonon_coupling_lambda": 0.17, "transport_electron_phonon_coupling": 0.17, "phonon_energy_below_which_half_of_the_transport_coupling_lies_meV": 8.7, "phonon_energy_below_which_half_of_the_resistivity_at_77K_lies_meV": 6.7}, "structure": {"cell": {"a": 4.614, "c": 19.818}, "sites": [["Sr", "4e", 0, 0, 0.1352], ["Zn", "2c", "1/3", "2/3", 0.25], ["Sn", "2d", "1/3", "2/3", 0.75], ["Sn", "4f", "1/3", "2/3", 0.0303]], "relaxed_in": "r²SCAN", "starting_structure": "a calculated one, made by putting other elements into a structure from the Materials Project or the Crystallography Open Database and relaxing it with the learned potential PET-OMat"}, "ground_state": {"method": "r²SCAN", "program": "dft", "energy_above_hull_meV_per_atom": 0, "magnetic_order": "none"}, "notes_on_the_results": {"notes": ["The ground state is a semimetal, whose bands overlap by under 0.5 eV, so the values depend strongly on where the functional puts the bands' edges. Two such crystals that we compared with measurements got only about a third of their measured resistivities.", "The values aren't for the structure given, but for the one to which it relaxes again in PBEsol without spin–orbit coupling, where its volume is 3.9% smaller and its cell's proportions change by 3%.", "In μΩ cm, the resistivity is 1207 times the transport coupling, λ_tr, over the square of the plasma energy in eV, times 0.98 for how fully 300 K excites the phonons, and times 0.96 for the rest: the current favours the states that scatter least, and the bands change within kT of the Fermi level. The rise with temperature and the value at 77 K are by Ziman's formula, which at 77 K lay 10 to 80% above the full Boltzmann equation in our tests.", "The mean free path isn't scaled to the converged plasma energy, and its convergence with the mesh for the Fermi surface wasn't checked. With an eighth of the points on the mesh for the Fermi surface, the resistivity comes out 2% lower, and the wire's differs by 1%. The full mesh's density of states is within 3% of the converged one. The phonons' own mesh wasn't refined. The phonons were calculated directly at none of the wavevectors that would double the primitive cell, so an instability there could be missed."]}, "run_times": {"this_property": ["PBEsol single point, 2 runs (12 atoms): 7 s (50 k-points) and 16 s (363 k-points) on 4 vCPUs (Intel Xeon).", "PBEsol relaxation (12 atoms, 128 k-points, 5 steps): 20 s on 4 vCPUs (Intel Xeon).", "PBEsol+SOC DFPT electron–phonon coupling with its ground state, Boltzmann resistivity and Eliashberg equations (12 atoms, 72 k-points, 9-point q-mesh, 1,944-point fine k- and q-mesh): 96 min on 60 vCPUs (Intel Xeon).", "Together these used 96 vCPU-hours."]}}